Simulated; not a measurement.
{"property": "migration barrier of a dopant or an impurity", "host": "SrTiO3", "host_structure": "tetragonal", "guest": "V", "defect": "interstitial V", "charge": 5, "unpaired_electrons": 0, "choice_of_charge": "A rough first look in r²SCAN tried the charges +5, +4, +3 and +2. This one was taken as the lowest of those over part of the gap. It needn't be the stable one at a given Fermi level.", "definition": "The highest point of the lowest path that was found on which the guest can travel without end in at least one direction, counted from the defect's lowest form (a form is a relaxed local minimum), at a fixed charge and spin. As for diffusion in equilibrium, the path needn't pass through that form, though a guest that starts there has to get out of it first. The guest may take a host atom's site while that atom stays beside it (within 3.3 Å for the lowest form, unless the path has a lower one, and about 4.7 Å on the way, or 0.3 Å more in the larger cell). It leaves out the energy to form the defect, and any trapping at others.", "method": "Plane-wave PAW DFT in our DFT code, on the host's r²SCAN lattice, with the supercell fixed and all atoms free. Forms were relaxed from many starts and joined by climbing-image elastic bands, in r²SCAN at 420 eV, in 80 sites with one mean-value k-point. The search then went on from its low forms and hops in 270 sites with one mean-value k-point. In all it took 152 relaxations and 153 bands in r²SCAN. r²SCAN's barrier is from single points on the deciding structures, at 520 eV with 2×2×2 k-points. HSE06's adds to each of those the change from r²SCAN to HSE06 in the 80-site cell, where both relaxed the forms and the bands. HSE06 had no search of its own. The barrier has no spin polarisation. Single points at 420 eV, with the searches' k-points, then tested the lowest form and the highest saddle against r²SCAN's triplet and, if that lay under 2.5 eV above, against a start with opposite spins. Warnings about magnetism can come from those. A charged cell has a uniform background, and no correction, which would nearly cancel in a barrier. There is no zero-point, thermal, spin–orbit or added dispersion term.", "known_errors": "Against measured barriers of interstitials, r²SCAN missed 13 in covalent semiconductors, mostly silicon, by 0.11 eV on average (at worst 0.75 too low); 5 of H, Li and He in TiO₂, SnO₂ and In₂O₃ by 0.42 eV on average (at worst 1.15 too low); and 10 loosely measured ones, most in nitrides, by 0.43 eV on average (at worst 1.15 too low). HSE06 did about as well. None was of a halogen or in HfO₂, ZrO₂ or Al₂O₃, and a measured barrier can include trapping or be along a harder direction. The search can miss a lower form or path. A second one, with other random starts and twice the effort, moved 3 of 97 barriers by over 0.1 eV. VASP, on the same structures, came within 0.02 eV of 18 r²SCAN barriers of closed-shell defects in hosts with a gap, on average, and 0.11 at worst.", "migration_barrier_eV": {"r2SCAN": 2.21, "HSE06": 2.09}, "r2SCAN_barrier_is_for_travel": "in all three dimensions", "directions": {"about": "These are r²SCAN's as relaxed, and those by extent count from form A. Directions and planes are in the conventional cell, and stand for their equivalents, which together may span more dimensions than one path does. All but the lowest had a lighter search, and so are upper bounds.", "r2SCAN_barriers_by_extent_of_travel_eV": {"in all three dimensions": 2.21}}, "path": {"about": "Structures and energies here are r²SCAN's as relaxed, before the final single points, and energies count from form A. A letter stands for all of a form's copies by symmetry, and a hop may be taken either way. Up to five of the lowest forms are listed, with those on the path. Other atoms than those named may lie well off their sites.", "forms": {"A": {"r2SCAN_energy_eV": 0.0, "is": "V 0.9 Å from a site of O. Nearest to the guest are 5 O at 1.65 to 1.84 Å."}, "B": {"r2SCAN_energy_eV": 0.01, "is": "V between the sites. Nearest to the guest are 5 O at 1.65 to 1.84 Å."}, "C": {"r2SCAN_energy_eV": 0.02, "is": "V 0.9 Å from a site of O. Nearest to the guest are 5 O at 1.65 to 1.84 Å."}, "D": {"r2SCAN_energy_eV": 0.04, "is": "V 0.3 Å from a site of Ti, with a displaced Ti atom 2.7 Å from it. Nearest to the guest are 5 O at 1.70 to 2.02 Å."}, "E": {"r2SCAN_energy_eV": 0.05, "is": "V 0.3 Å from a site of Ti, with a displaced Ti atom 2.7 Å from it. Nearest to the guest are 5 O at 1.70 to 2.03 Å."}, "F": {"r2SCAN_energy_eV": 0.12, "is": "V 0.4 Å from a site of Ti, with a displaced Ti atom 2.6 Å from it. Nearest to the guest are 3 O at 1.71 Å and 1 O at 2.05 Å."}, "G": {"r2SCAN_energy_eV": 0.42, "is": "V between the sites. Nearest to the guest are 5 O at 1.74 to 1.91 Å."}, "H": {"r2SCAN_energy_eV": 0.47, "is": "V between the sites. Nearest to the guest are 5 O at 1.73 to 1.91 Å."}, "I": {"r2SCAN_energy_eV": 0.51, "is": "V between the sites. Nearest to the guest are 1 O at 1.69 Å and 5 O at 1.93 to 1.96 Å."}, "J": {"r2SCAN_energy_eV": 0.51, "is": "V between the sites. Nearest to the guest are 1 O at 1.69 Å and 5 O at 1.93 to 1.97 Å."}, "K": {"r2SCAN_energy_eV": 0.56, "is": "V between the sites. Nearest to the guest are 1 O at 1.69 Å and 5 O at 1.93 to 1.97 Å."}}, "hops": [{"hop": 1, "between": ["K", "A"], "largest_moves": "O by 0.9 Å and V by 0.8 Å", "r2SCAN_energies_along_it_eV": [0.56, 0.75, 0.39, 0.09, 0.0]}, {"hop": 2, "between": ["K", "H"], "largest_moves": "O by 0.9 Å and V by 0.5 Å", "r2SCAN_energies_along_it_eV": [0.56, 0.65, 0.56, 0.5, 0.48]}, {"hop": 3, "between": ["C", "H"], "largest_moves": "V by 1.0 Å and O by 0.9 Å", "r2SCAN_energies_along_it_eV": [0.03, 0.16, 0.85, 0.53, 0.47]}, {"hop": 4, "between": ["I", "A"], "largest_moves": "O by 0.9 Å and V by 0.8 Å", "r2SCAN_energies_along_it_eV": [0.51, 0.73, 0.36, 0.07, 0.0]}, {"hop": 5, "between": ["I", "G"], "largest_moves": "O by 0.9 Å and V by 0.5 Å", "r2SCAN_energies_along_it_eV": [0.51, 0.62, 0.51, 0.5, 0.44]}, {"hop": 6, "between": ["J", "G"], "largest_moves": "O by 0.9 Å and V by 0.5 Å", "r2SCAN_energies_along_it_eV": [0.53, 0.63, 0.51, 0.5, 0.43]}, {"hop": 7, "between": ["B", "J"], "largest_moves": "O by 0.9 Å and V by 0.7 Å", "r2SCAN_energies_along_it_eV": [0.02, 0.19, 0.73, 0.55, 0.51]}, {"hop": 8, "between": ["F", "B"], "largest_moves": "Ti by 1.9 Å and V by 1.8 Å", "r2SCAN_energies_along_it_eV": [0.12, 0.19, 0.19, 2.21, 2.0, 2.04, 1.83, 1.71, 0.01], "is_the_highest": true}, {"hop": 9, "between": ["F", "F"], "largest_moves": "O by 1.2 Å, O by 1.2 Å, O by 1.1 Å and O by 1.1 Å", "r2SCAN_energies_along_it_eV": [0.12, 0.31, 1.05, 1.76, 0.83, 0.22, 0.13]}], "a_sequence_of_hops_that_repeats": [1, 2, 3, 3, 2, 1, 4, 5, 6, 7, 8, 9, 8, 7, 6, 5, 4], "at_the_highest_saddle": "Nearest to the guest are 4 O at 1.69 to 1.89 Å.", "in_HSE06": "Its value is from another path than this one, which comes close in r²SCAN."}, "r2SCAN_as_relaxed_by_sites_in_the_supercell_eV": {"80": 2.06, "270": 2.21, "80, for the larger cell's form and saddle": 2.31}, "structures": {"about": "The cells are the host's r²SCAN ones. The atoms are those within 4.5 Å of the guest, in Å from it, as r²SCAN relaxed them. The saddle needn't lie beside the lowest form.", "space_group": "I4/mcm (140)", "conventional_cell_ang": [[5.518, 0.0, 0.0], [0.0, 5.518, 0.0], [0.0, 0.0, 7.827]], "supercell_ang": [[-16.554, 0.0, 0.0], [0.0, 16.554, 0.0], [8.277, -8.277, -11.741]], "lowest_form": ["V 0.00 0.00 0.00", "O -0.82 -0.83 1.17", "O 1.71 -0.17 0.64", "O -0.17 1.71 0.64", "O 0.48 -1.40 -1.09", "O -1.40 0.49 -1.09", "Sr 1.22 1.23 -1.81", "Ti 0.99 -2.21 0.84", "Ti -2.22 1.00 0.84", "Sr 0.93 0.95 2.84", "Sr -2.03 -2.01 -1.37", "O 2.45 2.45 0.61", "O -0.42 -0.43 -3.48", "O -2.08 1.13 2.64", "O 1.13 -2.09 2.64", "O -3.48 -0.27 0.66", "O -0.27 -3.49 0.66", "Ti 3.69 1.01 0.63", "Ti 0.95 3.73 0.63", "Ti 0.87 -1.82 -3.37", "Ti -1.87 0.91 -3.36", "O 2.48 -3.08 0.41", "O 3.65 0.88 -1.29", "O -3.09 2.47 0.42", "O 0.89 3.65 -1.30", "O 2.30 -0.50 -3.25", "O -0.50 2.31 -3.25", "Sr -2.04 -2.01 2.84", "Sr 3.72 -1.80 -1.40", "Sr -1.83 3.75 -1.39", "O -3.11 -3.13 0.69", "O -0.48 -0.50 4.41"], "highest_saddle": ["V 0.00 0.00 0.00", "O -0.92 1.38 0.32", "O -0.65 -1.07 1.18", "O 0.38 0.23 -1.67", "O 1.82 -0.37 0.36", "O -1.43 -1.51 -1.07", "O 1.01 0.89 2.50", "Ti 2.23 1.33 1.18", "O 1.51 2.44 0.13", "Sr -2.36 0.62 -1.77", "Sr 0.75 -2.44 -1.73", "Ti -2.11 -2.34 0.48", "Sr -2.18 0.52 2.44", "Sr 0.78 -2.39 2.54", "O -3.50 -0.82 0.50", "Ti 0.63 0.49 -3.68", "Sr 0.50 3.34 -1.79", "Sr 3.40 0.43 -1.73", "O -0.90 -3.78 0.40", "O 1.84 -3.45 0.41", "Ti -2.20 3.35 0.37", "O -0.81 -0.90 -3.85", "O -0.79 1.86 -3.55", "O -3.64 1.97 0.36", "O -2.11 3.23 -1.54", "O 1.96 -0.93 -3.57", "O -2.34 -2.49 2.42", "Ti 3.49 -2.38 0.40", "Sr 0.49 3.45 2.46", "O 3.36 -2.18 -1.50", "O 1.97 1.84 -3.34", "O -0.75 -0.88 4.14", "O 4.04 1.56 0.48", "O -2.11 3.14 2.34", "Ti 0.73 0.53 4.41"]}, "warnings_in_any_run_including_those_set_aside": {"cutoff_below_recommended": "The cutoff of 420 eV is below the recommended 500 eV.", "changed_orbitals": "An atom's p, d or f electrons moved to other orbitals or atoms between two SCF runs.", "neb_end_point": "The first end point is at least 0.405 eV higher than another geometry on the same side of the energy maximum, so the barrier from this end point is underestimated.", "neb_electronic_states": "The barrier may be based on energies from two different electronic states.", "lost_moment": "An atom or the cell lost its initial magnetic moment."}, "run_times": ["a first look at one charge, with several r²SCAN relaxations side by side, in our DFT code (81 atoms): 330 s on 16 vCPUs (AMD EPYC).", "a stretch of the search, which is many r²SCAN relaxations and elastic bands, in our DFT code, 12 runs (81 to 271 atoms): 597 to 7,101 s each on 16 vCPUs (AMD EPYC).", "r²SCAN single point, in our DFT code, 2 runs (81 atoms): 16 to 19 s each on 16 vCPUs (AMD EPYC).", "r²SCAN single point, at the higher cutoff and on the finer mesh, in our DFT code, 6 runs (271 atoms): 358 to 432 s each on 16 vCPUs (AMD EPYC).", "relaxations in r²SCAN and then in HSE06, in our DFT code, 3 runs (81 atoms): 89 to 96 s each on 16 vCPUs (AMD EPYC).", "elastic bands in r²SCAN and then in HSE06, with their ends' relaxations, in our DFT code, 3 runs (81 atoms): 693 to 1,045 s each on 16 vCPUs (AMD EPYC).", "HSE06 single point, in our DFT code (81 atoms): 63 s on 16 vCPUs (AMD EPYC).", "r²SCAN single points that test a closed shell against spin-polarised states, in our DFT code (271 atoms): 1,017 s on 16 vCPUs (AMD EPYC).", "r²SCAN and HSE06 single points that test a closed shell against spin-polarised states, in our DFT code, 2 runs (81 atoms): 207 to 422 s each on 16 vCPUs (AMD EPYC)."]}